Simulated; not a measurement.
{"formula": "BaSrHfZrO6", "space_group": "P2_1", "property": "electric field gradients and quadrupole couplings", "method": {"name": "r²SCAN", "program": "dft", "known_error": "In our tests on 74 crystals, 83 quadrupole couplings of various elements lay typically 10% from the measured ones, and within 25% four times in five, though small ones can be far off."}, "notes": ["The gradients are for atoms at rest. Vzz is the tensor's principal value of largest size. A coupling is the size of eQVzz/h, for the isotope's tabulated quadrupole moment Q (Stone, IAEA, INDC(NDS)-0833, 2021). A site's number counts its element's sites in the structure's order.", "Spin–orbit coupling is left out, which can move the gradients at and beside Hf. In our tests it moved some heavy elements' by next to nothing, and Bi's in Bi₂Se₃ by over half.", "The remaining notes are on the crystal's structure and ground state.", "The gap in r²SCAN is typically 20 to 30% too narrow, by our tests."], "structure": {"cell": {"a": 5.881, "b": 5.869, "c": 8.274, "beta": 90.02}, "sites": [["Ba", "2a", 0.2453, 0, 0.0001], ["Sr", "2a", 0.2508, 0.9831, 0.4999], ["Hf", "2a", 0.2495, 0.4947, 0.2545], ["Zr", "2a", 0.2494, 0.4946, 0.7454], ["O", "2a", 0.0105, 0.7582, 0.7702], ["O", "2a", 0.0123, 0.7567, 0.2298], ["O", "2a", 0.186, 0.504, 0.4993], ["O", "2a", 0.293, 0.4949, 0.0012], ["O", "2a", 0.4876, 0.2353, 0.286], ["O", "2a", 0.4898, 0.2335, 0.714]], "relaxed_in": "r²SCAN", "starting_structure": "a calculated one from the Materials Project"}, "values": {"sites": {"Ba": {"Vzz_1e21_V_per_m2": -4.41, "asymmetry": 0.23, "isotope": "137Ba", "quadrupole_coupling_size_MHz": 25.2, "highest_NQR_line_MHz": 12.7}, "Sr": {"Vzz_1e21_V_per_m2": -3.35, "asymmetry": 0.07, "isotope": "87Sr", "quadrupole_coupling_size_MHz": 24.7, "highest_NQR_line_MHz": 4.12}, "Hf": {"Vzz_1e21_V_per_m2": -1.78, "asymmetry": 0.79, "isotope": "177Hf", "quadrupole_coupling_size_MHz": 145, "highest_NQR_line_MHz": 29.1}, "Zr": {"Vzz_1e21_V_per_m2": -0.81, "asymmetry": 0.74, "isotope": "91Zr", "quadrupole_coupling_size_MHz": 3.45, "highest_NQR_line_MHz": 0.954}, "O1": {"Vzz_1e21_V_per_m2": 0.82, "asymmetry": 0.47, "Vzz_axis": "at 81° to its shortest bond (to Hf)", "isotope": "17O", "quadrupole_coupling_size_MHz": 0.51, "highest_NQR_line_MHz": 0.147}, "O2": {"Vzz_1e21_V_per_m2": 0.82, "asymmetry": 0.45, "Vzz_axis": "at 82° to its shortest bond (to Zr)", "isotope": "17O", "quadrupole_coupling_size_MHz": 0.505, "highest_NQR_line_MHz": 0.146}, "O3": {"Vzz_1e21_V_per_m2": 0.95, "asymmetry": 0.63, "Vzz_axis": "at 89° to its shortest bond (to Hf)", "isotope": "17O", "quadrupole_coupling_size_MHz": 0.587, "highest_NQR_line_MHz": 0.165}, "O4": {"Vzz_1e21_V_per_m2": 0.51, "asymmetry": 0.11, "Vzz_axis": "along b", "isotope": "17O", "quadrupole_coupling_size_MHz": 0.314, "highest_NQR_line_MHz": 0.094}, "O5": {"Vzz_1e21_V_per_m2": -0.9, "asymmetry": 0.36, "Vzz_axis": "along its bonds to Hf and Zr", "isotope": "17O", "quadrupole_coupling_size_MHz": 0.558, "highest_NQR_line_MHz": 0.163}, "O6": {"Vzz_1e21_V_per_m2": -0.92, "asymmetry": 0.34, "Vzz_axis": "towards a neighbouring Zr", "isotope": "17O", "quadrupole_coupling_size_MHz": 0.57, "highest_NQR_line_MHz": 0.168}}}, "ground_state": {"method": "r²SCAN", "program": "dft", "energy_above_hull_meV_per_atom": 12, "magnetic_order": "none"}, "notes_on_the_results": {"notes": ["By Löwdin's projections, O3's p orbital along the axis of Vzz holds 1.67 electrons, and the two across it 1.67 each on average; O5's p orbital along the axis of Vzz holds 1.66 electrons, and the two across it 1.67 each on average; O6's p orbital along the axis of Vzz holds 1.66 electrons, and the two across it 1.67 each on average. These counts move charge from anions to cations, so they compare only between sites with like neighbours, and to about 0.03 electron. In our tests an imbalance of under 0.2 electron followed the gradient poorly.", "The remaining notes are on the crystal's structure and ground state.", "An estimate puts this formula's other structure higher. It rests on a stored DFT result in the DFT code's r²SCAN+rVV10, shifted by a fit to the scale of the DFT code's r²SCAN. Only the shift depends on a structure that a learned potential relaxed."]}, "run_times": {"this_property": ["r²SCAN single point with electric field gradients (20 atoms, 150 k-points): 21 s on 16 vCPUs (AMD EPYC).", "r²SCAN single point (20 atoms, 150 k-points): 31 s on 16 vCPUs (AMD EPYC).", "Together these used 14 vCPU-minutes."]}}